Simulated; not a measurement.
{"material": "amorphous SiO₂/largely crystalline HfO₂ with an oxide layer of 75% Pb and 25% Sc", "family": "dipole layers between amorphous silica and largely crystalline hafnia", "design": {"dopant": "Sc", "codopant": "Pb", "share": 75}, "added_cations_1e14_per_cm2": {"Pb": 5.44, "Sc": 1.81}, "method": "Learned potentials made this structure. NEP89 quenched the two films, and PET-MAD relaxed them, and then, with every mass set to 25 u, melted the middle of the stack at 5000 K, held it at 3200 K for 4.5 ps, cooled it to 1400 K in 9 ps and then to 100 K, and relaxed it. r²SCAN at 500 eV (PAW, Γ point, dipole correction) then relaxed it for up to 12 steps, towards 0.12 eV/Å. Atoms tagged 0 stayed where the potentials put them, and those tagged 2 moved as one body. The undoped stacks' and crystalline oxides' values were calculated beforehand in the DFT code, with the same PAW files. A threshold shift is the vacuum step of a blank, which is the same stack with a layer of HfO₂, less this stack's.", "check_against_measurements": "This method missed its check: for six elements, differences between mean shifts were 0.32 V off, where 0.25 was allowed and predicting no change gives 0.44. That supports a large change's direction, and not its size. The other quantities are unchecked. No measured shift was compared for Pb. Measured with Sc alone, in other stacks: −0.05 V for a whole film of its oxide, with fixed charge taken out (Adachi et al., ECS Transactions 11(4), 157, 2007).", "limits": "There is no silicon channel, gate metal or fixed charge, and the layer was put at the interface by hand. The potentials have no explicit long-range electrostatics. PET-MAD's energies favour large dipoles more than r²SCAN's do, so it probably exaggerates differences between layers. The slab's free faces can set its gap. The melt's height is fixed by an assumed volume for each oxide, which the added thickness mostly repeats.", "note": "This is one small glass. Its step scatters from glass to glass by 0.6 to 1.2 V, depending on the layer, so only the mean of many is a prediction. A state's shares are as the DFT code divides it among the atoms, and another division would give other shares.", "zero_of_the_shifts": "The blank only adds HfO₂ to HfO₂, which should shift nothing, yet its vacuum step lies 0.26 ± 0.05 V from that of the stack with no layer, for an unknown cause. So the zero of these shifts is unsure by about that much, and those from the blank were mostly more negative than the measured ones.", "threshold_shift_of_all_cells_V": {"mean": -0.781, "standard_error": 0.069, "cells": 127, "mean_from_the_stack_with_no_layer": -0.507}, "r2SCAN": {"vacuum_step_hafnia_less_silica_eV": 0.85, "slab_gap_eV": 1.78, "highest_filled_state_shares": {"O": 0.96, "Si": 0.0, "Hf": 0.04, "Pb": 0.0, "Sc": 0.0}, "lowest_empty_state_shares": {"O": 0.38, "Si": 0.03, "Hf": 0.0, "Pb": 0.59, "Sc": 0.0}, "threshold_shift_V": -1.995, "largest_force_left_eV_per_angstrom": 0.138, "dopants": {"Pb": {"effective_coordination_number": 4.11, "oxygen_bond_angstrom": 2.453, "share_of_its_oxygens_on_Si": 0.68, "share_of_its_oxygens_on_Hf": 0.44}, "Sc": {"effective_coordination_number": 4.78, "oxygen_bond_angstrom": 2.082, "share_of_its_oxygens_on_Si": 0.89, "share_of_its_oxygens_on_Hf": 0.22}}, "Si_O_Si_bridges": 39, "oxygens_on_one_Si": 18, "O_O_bonds": 0}, "structure_from_the_learned_potentials": {"cell_angstrom": [10.5, 10.5, 29.0], "elements": "O O O O O O O O O Si O O Si Si O Si Si Si O O O O O O O Si O O O O O Si O O O O O O O O O O Si Si Si O Si O O O Si O O O Si Si O O Si Si Si O Si O Si Si O O Si O Si Si O Hf O O Hf Hf Hf O O Hf Hf O O O O Hf O O O O Hf Hf Hf Hf Hf O O O O Hf Hf O O O Hf O Hf O O O Hf Hf O O Hf O O Hf O Hf O O O Hf Hf O O O O O O Hf O O O O O O O O O O O O Pb Pb Pb Sc Pb Sc O O Pb O O O Pb O O", "tags": "01101110110101000101001000100111001000011100110111111101000100000100111121112212122111121122111111222112222212221121222222121221111122122212111111111111111111111", "positions_angstrom": [[2.528, 2.356, 7.687], [2.267, 9.96, 9.274], [8.142, 1.625, 12.632], [9.384, 2.866, 5.414], [1.99, 3.685, 12.309], [9.393, 3.26, 11.025], [8.786, 8.053, 14.363], [5.701, 1.542, 8.072], [9.369, 0.569, 10.468], [1.718, 8.493, 9.624], [9.777, 0.232, 5.684], [2.707, 7.828, 10.77], [1.121, 2.605, 8.461], [7.834, 9.088, 15.142], [4.651, 5.591, 5.144], [5.046, 5.304, 8.299], [5.757, 1.38, 6.46], [9.365, 9.622, 9.729], [10.267, 6.33, 7.5], [5.872, 0.401, 11.966], [6.161, 8.542, 7.802], [0.676, 4.146, 8.304], [4.858, 6.439, 11.724], [8.3, 8.687, 6.132], [2.06, 7.514, 8.285], [2.782, 2.344, 6.068], [5.184, 8.678, 10.149], [6.246, 7.569, 5.359], [6.214, 5.723, 7.267], [7.197, 5.752, 15.016], [0.163, 8.662, 10.153], [9.446, 4.891, 11.23], [2.756, 3.814, 5.381], [6.211, 10.37, 5.985], [6.084, 3.136, 11.832], [10.495, 1.789, 7.62], [9.468, 9.701, 8.139], [2.093, 6.323, 5.975], [4.251, 1.66, 5.846], [7.878, 9.028, 9.968], [1.421, 2.316, 10.028], [6.86, 6.666, 9.812], [6.706, 8.83, 6.305], [8.045, 3.649, 6.001], [4.259, 7.325, 10.518], [6.53, 9.322, 14.169], [3.29, 5.213, 5.963], [0.314, 5.568, 11.778], [8.595, 0.013, 15.39], [4.341, 6.554, 9.102], [5.462, 10.321, 13.494], [5.534, 4.268, 9.438], [7.787, 5.854, 17.604], [8.218, 5.391, 12.171], [1.117, 7.121, 7.014], [1.259, 4.982, 13.013], [1.428, 1.684, 5.42], [7.371, 4.934, 5.172], [9.78, 4.975, 8.266], [9.382, 1.742, 11.609], [6.162, 5.963, 5.662], [6.855, 2.518, 6.024], [9.676, 9.382, 6.568], [8.59, 4.231, 7.441], [10.389, 1.69, 5.988], [6.608, 8.185, 9.426], [3.717, 4.89, 7.493], [0.492, 8.458, 6.322], [7.256, 4.889, 16.382], [9.252, 5.396, 9.709], [6.523, 1.801, 12.608], [1.687, 2.222, 11.675], [3.487, 9.023, 23.856], [1.52, 4.228, 19.095], [3.406, 0.008, 20.21], [10.137, 4.556, 18.026], [1.738, 2.623, 23.425], [1.739, 7.872, 23.423], [8.771, 5.199, 19.384], [6.99, 6.582, 23.792], [4.294, 10.457, 17.705], [3.488, 5.208, 22.325], [5.239, 7.871, 23.424], [10.464, 10.263, 20.123], [9.005, 0.995, 17.844], [4.061, 9.561, 13.654], [1.826, 7.906, 18.537], [10.492, 10.458, 22.324], [0.123, 5.399, 20.233], [3.412, 4.94, 19.792], [10.486, 3.773, 23.849], [5.237, 9.338, 22.036], [1.678, 1.042, 19.677], [5.237, 0.639, 19.517], [5.232, 4.594, 18.973], [0.18, 4.159, 16.153], [8.848, 1.639, 19.722], [6.752, 5.393, 20.049], [10.489, 6.584, 23.792], [3.49, 1.333, 23.798], [1.739, 4.087, 22.034], [6.926, 7.689, 18.304], [1.097, 7.874, 16.374], [8.741, 9.342, 22.032], [1.741, 1.36, 21.844], [8.742, 6.613, 21.837], [8.738, 2.621, 23.418], [10.489, 9.025, 23.849], [10.374, 0.363, 16.452], [6.986, 3.771, 23.845], [5.235, 1.359, 21.838], [6.99, 1.332, 23.788], [10.497, 8.401, 19.339], [3.85, 8.456, 18.111], [5.238, 6.61, 21.84], [7.234, 8.574, 16.587], [5.237, 2.622, 23.419], [8.738, 4.09, 22.03], [8.744, 1.362, 21.836], [10.488, 5.207, 22.323], [1.741, 6.609, 21.84], [6.989, 10.455, 22.323], [0.269, 2.526, 19.8], [3.489, 3.774, 23.851], [1.464, 0.353, 17.796], [6.988, 5.207, 22.323], [3.489, 10.456, 22.329], [5.328, 2.55, 18.987], [5.641, 8.988, 19.122], [2.67, 2.523, 18.875], [10.487, 6.337, 15.804], [5.873, 4.265, 16.968], [1.741, 9.336, 22.032], [8.74, 7.874, 23.42], [7.15, 0.445, 20.125], [3.488, 6.582, 23.795], [10.489, 1.332, 23.795], [5.236, 4.088, 22.029], [8.072, 3.316, 19.283], [6.989, 9.023, 23.848], [8.752, 7.462, 19.304], [0.074, 4.518, 14.053], [0.958, 9.509, 15.262], [10.163, 8.862, 17.481], [2.843, 1.19, 12.018], [8.405, 3.729, 16.081], [4.228, 6.93, 14.392], [3.079, 1.749, 16.769], [7.21, 1.768, 16.578], [8.958, 6.147, 14.21], [4.659, 2.205, 10.017], [6.386, 5.229, 11.135], [3.157, 7.908, 16.274], [1.932, 4.378, 17.109], [1.934, 9.798, 12.945], [0.477, 2.162, 15.888], [5.853, 1.39, 14.092], [2.259, 6.058, 13.645], [3.89, 9.826, 7.875], [5.084, 6.772, 18.073], [0.315, 1.584, 12.351]]}, "structure_after_r2SCAN": {"cell_angstrom": [10.5, 10.5, 29.0], "elements": "O O O O O O O O O Si O O Si Si O Si Si Si O O O O O O O Si O O O O O Si O O O O O O O O O O Si Si Si O Si O O O Si O O O Si Si O O Si Si Si O Si O Si Si O O Si O Si Si O Hf O O Hf Hf Hf O O Hf Hf O O O O Hf O O O O Hf Hf Hf Hf Hf O O O O Hf Hf O O O Hf O Hf O O O Hf Hf O O Hf O O Hf O Hf O O O Hf Hf O O O O O O Hf O O O O O O O O O O O O Pb Pb Pb Sc Pb Sc O O Pb O O O Pb O O", "tags": "01101110110101000101001000100111001000011100110111111101000100000100111121112212122111121122111111222112222212221121222222121221111122122212111111111111111111111", "positions_angstrom": [[2.528, 2.356, 7.687], [2.224, 9.932, 9.362], [8.217, 1.595, 12.542], [9.384, 2.866, 5.414], [2.103, 3.758, 12.256], [9.471, 3.18, 10.857], [8.617, 7.486, 14.002], [5.701, 1.542, 8.072], [9.464, 0.491, 10.469], [1.695, 8.442, 9.628], [9.777, 0.232, 5.684], [2.686, 7.75, 10.756], [1.121, 2.605, 8.461], [7.696, 8.611, 14.674], [4.651, 5.591, 5.144], [5.046, 5.304, 8.299], [5.757, 1.38, 6.46], [9.373, 9.561, 9.725], [10.267, 6.33, 7.5], [5.954, 0.369, 11.686], [6.161, 8.542, 7.802], [0.676, 4.146, 8.304], [4.814, 6.357, 11.669], [8.3, 8.687, 6.132], [2.06, 7.514, 8.285], [2.782, 2.344, 6.068], [5.159, 8.656, 10.146], [6.246, 7.569, 5.359], [6.214, 5.723, 7.267], [6.659, 5.415, 14.588], [0.129, 8.55, 10.116], [9.475, 4.799, 11.146], [2.756, 3.814, 5.381], [6.211, 10.37, 5.985], [6.097, 3.055, 11.814], [10.495, 1.789, 7.62], [9.468, 9.701, 8.139], [2.093, 6.323, 5.975], [4.251, 1.66, 5.846], [7.866, 9.017, 9.952], [1.482, 2.341, 10.009], [6.834, 6.653, 9.825], [6.706, 8.83, 6.305], [8.045, 3.649, 6.001], [4.241, 7.284, 10.491], [6.484, 8.936, 13.591], [3.29, 5.213, 5.963], [0.346, 5.526, 11.617], [8.487, -0.505, 14.896], [4.341, 6.573, 9.053], [5.488, 10.121, 13.139], [5.526, 4.274, 9.439], [7.474, 5.269, 17.105], [8.213, 5.167, 12.081], [1.117, 7.121, 7.014], [1.169, 4.942, 12.93], [1.428, 1.684, 5.42], [7.371, 4.934, 5.172], [9.78, 4.975, 8.266], [9.481, 1.71, 11.551], [6.162, 5.963, 5.662], [6.855, 2.518, 6.024], [9.676, 9.382, 6.568], [8.59, 4.231, 7.441], [10.389, 1.69, 5.988], [6.599, 8.166, 9.426], [3.717, 4.89, 7.493], [0.492, 8.458, 6.322], [6.853, 4.414, 15.848], [9.192, 5.39, 9.675], [6.6, 1.689, 12.505], [1.78, 2.276, 11.653], [3.274, 8.214, 23.314], [1.311, 3.52, 18.671], [3.195, -0.851, 19.604], [9.884, 3.758, 17.536], [1.526, 1.814, 22.884], [1.526, 7.063, 22.881], [8.529, 4.545, 18.843], [6.777, 5.774, 23.25], [4.223, 9.979, 17.241], [3.275, 4.399, 21.783], [5.026, 7.062, 22.882], [10.272, 9.549, 19.568], [8.939, 0.313, 17.391], [4.051, 9.458, 13.315], [1.618, 7.226, 17.976], [10.279, 9.649, 21.783], [-0.124, 4.658, 19.701], [3.183, 4.246, 19.377], [10.273, 2.964, 23.307], [5.024, 8.529, 21.494], [1.486, 0.319, 19.157], [5.056, 0.112, 19.074], [4.978, 4.036, 18.498], [0.06, 3.581, 15.737], [8.695, 0.979, 19.235], [6.571, 4.603, 19.569], [10.276, 5.775, 23.25], [3.277, 0.524, 23.256], [1.526, 3.278, 21.492], [6.709, 7.154, 17.773], [1.083, 7.265, 15.724], [8.528, 8.533, 21.49], [1.528, 0.552, 21.302], [8.529, 5.804, 21.296], [8.526, 1.812, 22.876], [10.276, 8.216, 23.308], [10.243, -0.232, 15.928], [6.773, 2.962, 23.303], [5.022, 0.55, 21.296], [6.777, 0.523, 23.247], [10.293, 7.759, 18.64], [3.639, 8.03, 17.817], [5.026, 5.801, 21.298], [6.95, 8.085, 16.047], [5.024, 1.813, 22.877], [8.525, 3.281, 21.489], [8.531, 0.553, 21.294], [10.275, 4.398, 21.782], [1.528, 5.8, 21.298], [6.776, 9.646, 21.781], [0.099, 1.821, 19.337], [3.276, 2.965, 23.309], [1.369, -0.32, 17.256], [6.775, 4.398, 21.781], [3.276, 9.647, 21.787], [5.151, 2.0, 18.484], [5.494, 8.436, 18.664], [2.512, 1.824, 18.451], [10.264, 5.751, 15.59], [5.559, 3.668, 16.454], [1.528, 8.527, 21.49], [8.527, 7.065, 22.878], [6.96, -0.155, 19.543], [3.275, 5.773, 23.253], [10.276, 0.523, 23.253], [5.023, 3.279, 21.487], [7.877, 2.598, 18.602], [6.776, 8.214, 23.307], [8.54, 6.815, 18.727], [-0.068, 4.179, 13.675], [0.895, 8.984, 14.696], [10.03, 8.246, 16.803], [2.978, 1.29, 11.955], [8.116, 3.459, 15.359], [4.419, 6.81, 14.238], [2.997, 1.174, 16.31], [7.087, 1.425, 16.395], [8.706, 5.58, 14.147], [4.649, 2.183, 10.116], [6.38, 5.168, 11.127], [3.122, 7.614, 15.926], [1.785, 3.764, 16.701], [1.921, 9.722, 12.693], [0.284, 1.6, 15.392], [5.916, 1.089, 13.905], [1.94, 6.052, 13.82], [3.967, 9.953, 8.077], [4.874, 6.211, 17.67], [0.415, 1.609, 12.297]]}, "run_times": ["melt and quench of 2 cells with the learned potential PET-MAD, 64 runs (161 atoms): 2,574 to 8,389 s each on 4 vCPUs (AMD EPYC, Intel Xeon).", "r²SCAN relaxation, 128 runs (161 atoms): 114 to 1,259 s each on 16 vCPUs (AMD EPYC, Intel Xeon).", "HSE06 single point, 4 runs (161 atoms): 429 to 962 s each on 16 vCPUs (AMD EPYC, Intel Xeon)."]}